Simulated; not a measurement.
{"series": "On fluorides and fluorinated surfaces, AlCl₃ hands one Cl to a metal atom, and leaves with one of the surface's halogen atoms", "what_changes": "the surface", "about": "These values are gathered from the members' own records, and the series may have further members that aren't given here. A pair of members is compared in the methods that have both. The methods disagree on it if two put it in opposite orders, each by more than any stated margin, and it's otherwise too close to tell if one is within that margin. Signs are counted likewise. A percentage is null where the mean size is within the margin. Agreement between methods doesn't show that they're right.", "quantities": [{"quantity": "the barrier from the lowest earlier minimum on the surface to the saddle, in eV", "methods_and_checks": [{"for": ["GaF₃(01-12) at its fivefold site", "HfF₄(100)", "InF₃(01-12)", "LaF₃(0001)", "LiF(100)", "MgF₂(110)", "ZnF₂(110)", "amorphous AlOF", "amorphous Al₂O₃ with 7.2 F per nm²", "amorphous HfO₂ with 6.7 F per nm²", "fluorinated bixbyite In₂O₃(111), with 3.4 F per nm²", "fluorinated monoclinic HfO₂(-111), with 18.3 F per nm²", "fluorinated monoclinic ZrO₂(-111), with 18.0 F per nm²", "fluorinated wurtzite ZnO(10-10), with 11.9 F per nm²", "fluorinated α-Al₂O₃(0001), with 10.2 F per nm²", "fluorinated α-Al₂O₃(0001), with 15.3 F per nm²", "fluorinated β-Ga₂O₃(010), with 11.6 F per nm²", "α-AlF₃(01-12) at its fivefold site", "α-AlF₃(01-12) at its sixfold site", "α-AlF₃(01-12) with one added AlF₃ unit", "β-ZrF₄(100)", "β-ZrF₄(100) with one added ZrF₄ unit"], "about": "A model of a step in thermal atomic layer etching. Materials and reagents are varied systematically, so this pair needn't be a known or workable etch. A star marks what is bound to the surface. Each gas is the one written molecule, though some would condense or form dimers, as those of Al and Ga do strongly. Plane-wave PAW DFT on slabs in the DFT code, with no zero-point terms. A learned potential proposed the structures, r²SCAN+rVV10 converged them, and any other method is a single point on those. This sort missed our check against the temperatures at which chlorosilanes begin to exchange Cl for F on fluoride powders, which tests only an order. Over 14 cases, the path's highest point over the free reagent in r²SCAN+rVV10 put 16 of 22 like pairs (73%) in the measured order, where the mark was 75% and chance gives 50%. No other reagent or sort of surface was tested. Si(CH₃)₄, which doesn't react, lay above SiCl₄ on 5 of the 5 fluorides that have both values, where the mark was 5 of 6. No single step's measured barrier was found. RPBE has no dispersion term, so can put a state that dispersion binds, as it does a large adsorbed molecule, far too high. The methods' agreement is therefore also counted without it. On bare oxides alone, it found a lower one in 4 of 7. "}, {"for": ["amorphous SiO₂ with 4.1 F per nm²", "α-cristobalite SiO₂(101) with 4.9 F per nm²", "β-Si₃N₄(0001) with 6.0 F and 6.0 NH per nm²"], "about": "A model of a step in thermal atomic layer etching. Materials and reagents are varied systematically, so this pair needn't be a known or workable etch. A star marks what is bound to the surface. Each gas is the one written molecule, though some would condense or form dimers, as those of Al and Ga do strongly. Plane-wave PAW DFT on slabs in the DFT code, with no zero-point terms. A learned potential proposed the structures, r²SCAN+rVV10 converged them, and any other method is a single point on those. This sort missed our check against the temperatures at which chlorosilanes begin to exchange Cl for F on fluoride powders, which tests only an order. Over 14 cases, the path's highest point over the free reagent in r²SCAN+rVV10 put 16 of 22 like pairs (73%) in the measured order, where the mark was 75% and chance gives 50%. No other reagent or sort of surface was tested. Si(CH₃)₄, which doesn't react, lay above SiCl₄ on 5 of the 5 fluorides that have both values, where the mark was 5 of 6. No single step's measured barrier was found. RPBE has no dispersion term, so can put a state that dispersion binds, as it does a large adsorbed molecule, far too high. The methods' agreement is therefore also counted without it. A value “on a cluster” is a hybrid's on the slab, corrected to the named method on a cluster that is cut from it, and so isn't independent of that hybrid's. On bare oxides alone, it found a lower one in 4 of 7. "}], "members": [{"member": "GaF₃(01-12) at its fivefold site", "note": "F* + AlCl₃ → Cl* + AlFCl₂. Al goes to a terminal F that isn't bonded to that Ga atom. Once the gas had left, the ligand moved to another atom. The path rises with no saddle."}, {"member": "HfF₄(100)", "note": "F* + AlCl₃ → Cl* + AlFCl₂. Al goes to a terminal F of the same Hf atom. In r²SCAN+rVV10 this path's own products lie 1.5 eV above the saddle.", "r²SCAN+rVV10": 0.33, "HSE06-D3(BJ)": 0.33, "rev-vdW-DF2": 0.34, "RPBE": 0.34, "ωB97M-V": 0.34}, {"member": "InF₃(01-12)", "note": "F* + AlCl₃ → Cl* + AlFCl₂. Al goes to a bridging F that isn't bonded to that In atom. The Al–F bond is already made at the path's start, and its forming may have a barrier. In r²SCAN+rVV10 this path's own products lie 1.4 eV above the saddle. In r²SCAN+rVV10 another proposed path, which wasn't followed, has a saddle 0.3 eV lower. Its own record lists a doubt.", "r²SCAN+rVV10": 0.61, "HSE06-D3(BJ)": 0.65, "rev-vdW-DF2": 0.59, "RPBE": 0.63, "ωB97M-V": 0.57}, {"member": "LaF₃(0001)", "note": "F* + AlCl₃ → Cl* + AlFCl₂. Al goes to a bridging F that isn't bonded to that La atom. The Al–F bond is already made at the path's start, and its forming may have a barrier. In r²SCAN+rVV10 this path's own products lie 1.1 eV above the saddle. Its own record lists a doubt.", "r²SCAN+rVV10": 0.87, "HSE06-D3(BJ)": 0.88, "rev-vdW-DF2": 0.88, "RPBE": 1.02, "ωB97M-V": 0.85}, {"member": "LiF(100)", "note": "F* + AlCl₃ → Cl* + AlFCl₂. Al goes to a bridging F of the same Li atom. The Al–F bond is already made at the path's start, and its forming may have a barrier. In r²SCAN+rVV10 this path's own products lie 1.0 eV above the saddle.", "r²SCAN+rVV10": 0.94, "HSE06-D3(BJ)": 0.88, "rev-vdW-DF2": 0.92, "RPBE": 1.02, "ωB97M-V": 0.91}, {"member": "MgF₂(110)", "note": "F* + AlCl₃ → Cl* + AlFCl₂. Al goes to a bridging F that isn't bonded to that Mg atom. Once the gas had left, the ligand moved to another atom. The path rises with no saddle."}, {"member": "ZnF₂(110)", "note": "F* + AlCl₃ → Cl* + AlFCl₂. Al goes to a bridging F that isn't bonded to that Zn atom. The path rises with no saddle."}, {"member": "amorphous AlOF", "note": "F* + AlCl₃ → Cl* + AlFCl₂. Al goes to a terminal F that isn't bonded to that Al atom. The Al–F bond is already made at the path's start, and its forming may have a barrier. In r²SCAN+rVV10 this path's own products lie 0.7 eV above the saddle. No path was converged up to one of its minima, so a higher saddle may lie there. Its path's highest saddle is another motion's."}, {"member": "amorphous Al₂O₃ with 7.2 F per nm²", "note": "F* + AlCl₃ → Cl* + AlFCl₂. Al goes to a terminal F that isn't bonded to that Al atom. In r²SCAN+rVV10 this path's own products lie 1.1 eV above the saddle. It's on the prepared surface, which can rebuild to a lower form. Its own record lists a doubt. It counts from the gas bound at another site.", "r²SCAN+rVV10": 0.87, "HSE06-D3(BJ)": 0.98, "rev-vdW-DF2": 0.84, "RPBE": 0.89, "ωB97M-V": 0.85}, {"member": "amorphous HfO₂ with 6.7 F per nm²", "note": "F* + AlCl₃ → Cl* + AlFCl₂. Al goes to a bridging F of the same Hf atom. In r²SCAN+rVV10 this path's own products lie 1.8 eV above the saddle. No path was converged up to one of its minima, so a higher saddle may lie there. The whole face can rebuild to a lower form. Its starting surface lies 0.2 eV above its lowest form. Its own record lists a doubt. In the adsorbed complex, from which the barrier counts, the gas is bonded to Hf73, Hf74 and F77 and not to the reacting site. In r²SCAN+rVV10 0.52 eV of that value is its move from there to the path's start.", "r²SCAN+rVV10": 0.57, "HSE06-D3(BJ)": 0.71, "rev-vdW-DF2": 0.59, "RPBE": 0.57, "ωB97M-V": 0.57}, {"member": "amorphous SiO₂ with 4.1 F per nm²", "note": "F* + AlCl₃ → Cl* + AlFCl₂. Al goes to a terminal F of the same Si atom. The Al–F bond is already made at the path's start, and its forming may have a barrier. In r²SCAN+rVV10 this path's own products lie 0.2 eV above the saddle. It's on the prepared surface, which can rebuild to a lower form. Its own record lists a doubt.", "r²SCAN+rVV10": 1.06, "CCSD(T) on a cluster": 1.18, "HSE06-D3(BJ)": 1.11, "rev-vdW-DF2": 0.99, "RPBE": 0.78, "ωB97M-V": 1.1}, {"member": "fluorinated bixbyite In₂O₃(111), with 3.4 F per nm²", "note": "F* + AlCl₃ → Cl* + AlFCl₂. Al goes to a bridging F of the same In atom. The Al–F bond is already made at the path's start, and its forming may have a barrier. In r²SCAN+rVV10 this path's own products lie 0.5 eV above the saddle. No path was converged up to one of its minima, so a higher saddle may lie there. Its own record lists a doubt. It counts from the gas bound at another site. Its saddle is very loose, or another motion's.", "r²SCAN+rVV10": 1.68, "HSE06-D3(BJ)": 1.65, "rev-vdW-DF2": 1.5, "RPBE": 1.4, "ωB97M-V": 1.66}, {"member": "fluorinated monoclinic HfO₂(-111), with 18.3 F per nm²", "note": "F* + AlCl₃ → Cl* + AlFCl₂. Al goes to a bridging F of the same Hf atom. It's on the prepared surface, which can rebuild to a lower form. The path rises with no saddle."}, {"member": "fluorinated monoclinic ZrO₂(-111), with 18.0 F per nm²", "note": "F* + AlCl₃ → Cl* + AlFCl₂. Al goes to a bridging F of the same Zr atom. The path starts after a move of one of the surface's F, whose barrier is unknown. In r²SCAN+rVV10 this path's own products lie 1.0 eV above the saddle. It's on the prepared surface, which can rebuild to a lower form. Its own record lists a doubt.", "r²SCAN+rVV10": 0.7, "HSE06-D3(BJ)": 0.78, "rev-vdW-DF2": 0.74, "RPBE": 0.97, "ωB97M-V": 0.72}, {"member": "fluorinated wurtzite ZnO(10-10), with 11.9 F per nm²", "note": "F* + AlCl₃ → Cl* + AlFCl₂. Al goes to a bridging F that isn't bonded to that Zn atom. The path's last stretch only trades one F for another, and may not be needed. In r²SCAN+rVV10 this path's own products lie 1.2 eV above the saddle. No path was converged up to one of its minima, so a higher saddle may lie there. Other bonds have also changed by the path's end. Another bond has changed by its saddle, so its barrier may be partly another reaction's. It's on the prepared surface, which can rebuild to a lower form. Other bonds changed too, so its value isn't this step's."}, {"member": "fluorinated α-Al₂O₃(0001), with 10.2 F per nm²", "note": "F* + AlCl₃ → Cl* + AlFCl₂. Al goes to a terminal F of the same Al atom. The Al–F bond is already made at the path's start, and its forming may have a barrier. In r²SCAN+rVV10 this path's own products lie 1.3 eV above the saddle. It's on the prepared surface, which can rebuild to a lower form. Its own record lists a doubt.", "r²SCAN+rVV10": 0.25, "HSE06-D3(BJ)": 0.3, "rev-vdW-DF2": 0.28, "RPBE": 0.42, "ωB97M-V": 0.22}, {"member": "fluorinated α-Al₂O₃(0001), with 15.3 F per nm²", "note": "F* + AlCl₃ → Cl* + AlFCl₂. Al goes to a bridging F of the same Al atom. The path also pulls the metal atom from its site. In r²SCAN+rVV10 this path's own products lie 1.5 eV above the saddle. Its path ends far above the lowest product."}, {"member": "fluorinated β-Ga₂O₃(010), with 11.6 F per nm²", "note": "F* + AlCl₃ → Cl* + AlFCl₂. Al goes to a bridging F that isn't bonded to that Ga atom. In r²SCAN+rVV10 this path's own products lie 1.2 eV above the saddle. No path was converged up to one of its minima, so a higher saddle may lie there. It's on the prepared surface, which can rebuild to a lower form. Its own record lists a doubt.", "r²SCAN+rVV10": 0.7, "HSE06-D3(BJ)": 0.69, "rev-vdW-DF2": 0.77, "RPBE": 1.03, "ωB97M-V": 0.73}, {"member": "α-AlF₃(01-12) at its fivefold site", "note": "F* + AlCl₃ → Cl* + AlFCl₂. Al goes to a terminal F that isn't bonded to that Al atom. Once the gas had left, the ligand moved to another atom. The path rises with no saddle."}, {"member": "α-AlF₃(01-12) at its sixfold site", "note": "No reliable value was found."}, {"member": "α-AlF₃(01-12) with one added AlF₃ unit", "note": "No reliable value was found."}, {"member": "α-cristobalite SiO₂(101) with 4.9 F per nm²", "note": "F* + AlCl₃ → Cl* + AlFCl₂. Al goes to a terminal F of the same Si atom. The Al–F bond is already made at the path's start, and its forming may have a barrier. In r²SCAN+rVV10 this path's own products lie 0.1 eV above the saddle.", "r²SCAN+rVV10": 0.89, "CCSD(T) on a cluster": 1.0, "HSE06-D3(BJ)": 0.89, "RPBE": 0.92, "ωB97M-V": 0.91}, {"member": "β-Si₃N₄(0001) with 6.0 F and 6.0 NH per nm²", "note": "F* + AlCl₃ → Cl* + AlFCl₂. Al goes to a terminal F of the same Si atom. In r²SCAN+rVV10 this path's own products lie 0.5 eV above the saddle. No path was converged up to one of its minima, so a higher saddle may lie there. Only a part of the step has a saddle."}, {"member": "β-ZrF₄(100)", "note": "No reliable value was found."}, {"member": "β-ZrF₄(100) with one added ZrF₄ unit", "note": "No reliable value was found."}]}, {"quantity": "the largest rise on the whole way from the reactants to the products, any desorption included, in eV", "methods_and_checks": [{"for": ["GaF₃(01-12) at its fivefold site", "HfF₄(100)", "InF₃(01-12)", "LaF₃(0001)", "LiF(100)", "MgF₂(110)", "ZnF₂(110)", "amorphous AlOF", "amorphous Al₂O₃ with 7.2 F per nm²", "amorphous HfO₂ with 6.7 F per nm²", "fluorinated bixbyite In₂O₃(111), with 3.4 F per nm²", "fluorinated monoclinic HfO₂(-111), with 18.3 F per nm²", "fluorinated monoclinic ZrO₂(-111), with 18.0 F per nm²", "fluorinated wurtzite ZnO(10-10), with 11.9 F per nm²", "fluorinated α-Al₂O₃(0001), with 10.2 F per nm²", "fluorinated α-Al₂O₃(0001), with 15.3 F per nm²", "fluorinated β-Ga₂O₃(010), with 11.6 F per nm²", "α-AlF₃(01-12) at its fivefold site", "α-AlF₃(01-12) at its sixfold site", "α-AlF₃(01-12) with one added AlF₃ unit", "β-ZrF₄(100)", "β-ZrF₄(100) with one added ZrF₄ unit"], "about": "A model of a step in thermal atomic layer etching. Materials and reagents are varied systematically, so this pair needn't be a known or workable etch. A star marks what is bound to the surface. Each gas is the one written molecule, though some would condense or form dimers, as those of Al and Ga do strongly. Plane-wave PAW DFT on slabs in the DFT code, with no zero-point terms. A learned potential proposed the structures, r²SCAN+rVV10 converged them, and any other method is a single point on those. This sort missed our check against the temperatures at which chlorosilanes begin to exchange Cl for F on fluoride powders, which tests only an order. Over 14 cases, the path's highest point over the free reagent in r²SCAN+rVV10 put 16 of 22 like pairs (73%) in the measured order, where the mark was 75% and chance gives 50%. No other reagent or sort of surface was tested. Si(CH₃)₄, which doesn't react, lay above SiCl₄ on 5 of the 5 fluorides that have both values, where the mark was 5 of 6. No single step's measured barrier was found. RPBE has no dispersion term, so can put a state that dispersion binds, as it does a large adsorbed molecule, far too high. The methods' agreement is therefore also counted without it. On bare oxides alone, it found a lower one in 4 of 7. "}, {"for": ["amorphous SiO₂ with 4.1 F per nm²", "α-cristobalite SiO₂(101) with 4.9 F per nm²", "β-Si₃N₄(0001) with 6.0 F and 6.0 NH per nm²"], "about": "A model of a step in thermal atomic layer etching. Materials and reagents are varied systematically, so this pair needn't be a known or workable etch. A star marks what is bound to the surface. Each gas is the one written molecule, though some would condense or form dimers, as those of Al and Ga do strongly. Plane-wave PAW DFT on slabs in the DFT code, with no zero-point terms. A learned potential proposed the structures, r²SCAN+rVV10 converged them, and any other method is a single point on those. This sort missed our check against the temperatures at which chlorosilanes begin to exchange Cl for F on fluoride powders, which tests only an order. Over 14 cases, the path's highest point over the free reagent in r²SCAN+rVV10 put 16 of 22 like pairs (73%) in the measured order, where the mark was 75% and chance gives 50%. No other reagent or sort of surface was tested. Si(CH₃)₄, which doesn't react, lay above SiCl₄ on 5 of the 5 fluorides that have both values, where the mark was 5 of 6. No single step's measured barrier was found. RPBE has no dispersion term, so can put a state that dispersion binds, as it does a large adsorbed molecule, far too high. The methods' agreement is therefore also counted without it. A value “on a cluster” is a hybrid's on the slab, corrected to the named method on a cluster that is cut from it, and so isn't independent of that hybrid's. On bare oxides alone, it found a lower one in 4 of 7. "}]}, {"quantity": "the saddle's energy from the gas, in eV", "methods_and_checks": [{"for": ["GaF₃(01-12) at its fivefold site", "HfF₄(100)", "InF₃(01-12)", "LaF₃(0001)", "LiF(100)", "MgF₂(110)", "ZnF₂(110)", "amorphous AlOF", "amorphous Al₂O₃ with 7.2 F per nm²", "amorphous HfO₂ with 6.7 F per nm²", "fluorinated bixbyite In₂O₃(111), with 3.4 F per nm²", "fluorinated monoclinic HfO₂(-111), with 18.3 F per nm²", "fluorinated monoclinic ZrO₂(-111), with 18.0 F per nm²", "fluorinated wurtzite ZnO(10-10), with 11.9 F per nm²", "fluorinated α-Al₂O₃(0001), with 10.2 F per nm²", "fluorinated α-Al₂O₃(0001), with 15.3 F per nm²", "fluorinated β-Ga₂O₃(010), with 11.6 F per nm²", "α-AlF₃(01-12) at its fivefold site", "α-AlF₃(01-12) at its sixfold site", "α-AlF₃(01-12) with one added AlF₃ unit", "β-ZrF₄(100)", "β-ZrF₄(100) with one added ZrF₄ unit"], "about": "A model of a step in thermal atomic layer etching. Materials and reagents are varied systematically, so this pair needn't be a known or workable etch. A star marks what is bound to the surface. Each gas is the one written molecule, though some would condense or form dimers, as those of Al and Ga do strongly. Plane-wave PAW DFT on slabs in the DFT code, with no zero-point terms. A learned potential proposed the structures, r²SCAN+rVV10 converged them, and any other method is a single point on those. This sort missed our check against the temperatures at which chlorosilanes begin to exchange Cl for F on fluoride powders, which tests only an order. Over 14 cases, the path's highest point over the free reagent in r²SCAN+rVV10 put 16 of 22 like pairs (73%) in the measured order, where the mark was 75% and chance gives 50%. No other reagent or sort of surface was tested. Si(CH₃)₄, which doesn't react, lay above SiCl₄ on 5 of the 5 fluorides that have both values, where the mark was 5 of 6. No single step's measured barrier was found. RPBE has no dispersion term, so can put a state that dispersion binds, as it does a large adsorbed molecule, far too high. The methods' agreement is therefore also counted without it. On bare oxides alone, it found a lower one in 4 of 7. "}, {"for": ["amorphous SiO₂ with 4.1 F per nm²", "α-cristobalite SiO₂(101) with 4.9 F per nm²", "β-Si₃N₄(0001) with 6.0 F and 6.0 NH per nm²"], "about": "A model of a step in thermal atomic layer etching. Materials and reagents are varied systematically, so this pair needn't be a known or workable etch. A star marks what is bound to the surface. Each gas is the one written molecule, though some would condense or form dimers, as those of Al and Ga do strongly. Plane-wave PAW DFT on slabs in the DFT code, with no zero-point terms. A learned potential proposed the structures, r²SCAN+rVV10 converged them, and any other method is a single point on those. This sort missed our check against the temperatures at which chlorosilanes begin to exchange Cl for F on fluoride powders, which tests only an order. Over 14 cases, the path's highest point over the free reagent in r²SCAN+rVV10 put 16 of 22 like pairs (73%) in the measured order, where the mark was 75% and chance gives 50%. No other reagent or sort of surface was tested. Si(CH₃)₄, which doesn't react, lay above SiCl₄ on 5 of the 5 fluorides that have both values, where the mark was 5 of 6. No single step's measured barrier was found. RPBE has no dispersion term, so can put a state that dispersion binds, as it does a large adsorbed molecule, far too high. The methods' agreement is therefore also counted without it. A value “on a cluster” is a hybrid's on the slab, corrected to the named method on a cluster that is cut from it, and so isn't independent of that hybrid's. On bare oxides alone, it found a lower one in 4 of 7. "}]}, {"quantity": "the adsorption energy, in eV", "methods_and_checks": [{"for": ["GaF₃(01-12) at its fivefold site", "HfF₄(100)", "InF₃(01-12)", "LaF₃(0001)", "LiF(100)", "MgF₂(110)", "ZnF₂(110)", "amorphous AlOF", "amorphous Al₂O₃ with 7.2 F per nm²", "amorphous HfO₂ with 6.7 F per nm²", "fluorinated bixbyite In₂O₃(111), with 3.4 F per nm²", "fluorinated monoclinic HfO₂(-111), with 18.3 F per nm²", "fluorinated monoclinic ZrO₂(-111), with 18.0 F per nm²", "fluorinated wurtzite ZnO(10-10), with 11.9 F per nm²", "fluorinated α-Al₂O₃(0001), with 10.2 F per nm²", "fluorinated α-Al₂O₃(0001), with 15.3 F per nm²", "fluorinated β-Ga₂O₃(010), with 11.6 F per nm²", "α-AlF₃(01-12) at its fivefold site", "α-AlF₃(01-12) at its sixfold site", "α-AlF₃(01-12) with one added AlF₃ unit", "β-ZrF₄(100)", "β-ZrF₄(100) with one added ZrF₄ unit"], "about": "A model of a step in thermal atomic layer etching. Materials and reagents are varied systematically, so this pair needn't be a known or workable etch. A star marks what is bound to the surface. Each gas is the one written molecule, though some would condense or form dimers, as those of Al and Ga do strongly. Plane-wave PAW DFT on slabs in the DFT code, with no zero-point terms. A learned potential proposed the structures, r²SCAN+rVV10 converged them, and any other method is a single point on those. This sort missed our check against the temperatures at which chlorosilanes begin to exchange Cl for F on fluoride powders, which tests only an order. Over 14 cases, the path's highest point over the free reagent in r²SCAN+rVV10 put 16 of 22 like pairs (73%) in the measured order, where the mark was 75% and chance gives 50%. No other reagent or sort of surface was tested. Si(CH₃)₄, which doesn't react, lay above SiCl₄ on 5 of the 5 fluorides that have both values, where the mark was 5 of 6. No single step's measured barrier was found. RPBE has no dispersion term, so can put a state that dispersion binds, as it does a large adsorbed molecule, far too high. The methods' agreement is therefore also counted without it. On bare oxides alone, it found a lower one in 4 of 7. "}, {"for": ["amorphous SiO₂ with 4.1 F per nm²", "α-cristobalite SiO₂(101) with 4.9 F per nm²", "β-Si₃N₄(0001) with 6.0 F and 6.0 NH per nm²"], "about": "A model of a step in thermal atomic layer etching. Materials and reagents are varied systematically, so this pair needn't be a known or workable etch. A star marks what is bound to the surface. Each gas is the one written molecule, though some would condense or form dimers, as those of Al and Ga do strongly. Plane-wave PAW DFT on slabs in the DFT code, with no zero-point terms. A learned potential proposed the structures, r²SCAN+rVV10 converged them, and any other method is a single point on those. This sort missed our check against the temperatures at which chlorosilanes begin to exchange Cl for F on fluoride powders, which tests only an order. Over 14 cases, the path's highest point over the free reagent in r²SCAN+rVV10 put 16 of 22 like pairs (73%) in the measured order, where the mark was 75% and chance gives 50%. No other reagent or sort of surface was tested. Si(CH₃)₄, which doesn't react, lay above SiCl₄ on 5 of the 5 fluorides that have both values, where the mark was 5 of 6. No single step's measured barrier was found. RPBE has no dispersion term, so can put a state that dispersion binds, as it does a large adsorbed molecule, far too high. The methods' agreement is therefore also counted without it. A value “on a cluster” is a hybrid's on the slab, corrected to the named method on a cluster that is cut from it, and so isn't independent of that hybrid's. On bare oxides alone, it found a lower one in 4 of 7. "}], "members": [{"member": "GaF₃(01-12) at its fivefold site", "note": "F* + AlCl₃ → Cl* + AlFCl₂. The gas is bound as an adduct, by its Al to the surface's F. Once the gas had left, the ligand moved to another atom.", "r²SCAN+rVV10": -2.57, "HSE06-D3(BJ)": -2.33, "rev-vdW-DF2": -2.04, "RPBE": -0.62, "ωB97M-V": -2.49}, {"member": "HfF₄(100)", "note": "F* + AlCl₃ → Cl* + AlFCl₂. The gas is bound as an adduct, by its Al to the surface's F.", "r²SCAN+rVV10": -1.8, "HSE06-D3(BJ)": -1.71, "rev-vdW-DF2": -1.42, "RPBE": -0.39, "ωB97M-V": -1.79}, {"member": "InF₃(01-12)", "note": "F* + AlCl₃ → Cl* + AlFCl₂. The gas is bound as an adduct, by its Al to the surface's F. Its own record lists a doubt.", "r²SCAN+rVV10": -2.53, "HSE06-D3(BJ)": -2.42, "rev-vdW-DF2": -2.22, "RPBE": -1.11, "ωB97M-V": -2.42}, {"member": "LaF₃(0001)", "note": "F* + AlCl₃ → Cl* + AlFCl₂. The gas is bound as an adduct, by its Al to the surface's F. Its own record lists a doubt.", "r²SCAN+rVV10": -2.32, "HSE06-D3(BJ)": -2.42, "rev-vdW-DF2": -1.98, "RPBE": -1.06, "ωB97M-V": -2.31}, {"member": "LiF(100)", "note": "F* + AlCl₃ → Cl* + AlFCl₂. The gas is bound as an adduct, by its Al to the surface's F.", "r²SCAN+rVV10": -1.88, "HSE06-D3(BJ)": -2.12, "rev-vdW-DF2": -1.6, "RPBE": -0.93, "ωB97M-V": -1.82}, {"member": "MgF₂(110)", "note": "F* + AlCl₃ → Cl* + AlFCl₂. The gas is bound as an adduct, by its Al to the surface's F. Once the gas had left, the ligand moved to another atom. Its own record lists a doubt.", "r²SCAN+rVV10": -2.46, "HSE06-D3(BJ)": -2.45, "rev-vdW-DF2": -2.02, "RPBE": -0.87, "ωB97M-V": -2.42}, {"member": "ZnF₂(110)", "note": "F* + AlCl₃ → Cl* + AlFCl₂. The gas is bound as an adduct, by its Al to the surface's F.", "r²SCAN+rVV10": -2.89, "HSE06-D3(BJ)": -2.73, "rev-vdW-DF2": -2.4, "RPBE": -1.06, "ωB97M-V": -2.82}, {"member": "amorphous AlOF", "note": "F* + AlCl₃ → Cl* + AlFCl₂. The gas is bound as an adduct, by its Al to the surface's F. Its starting surface lies 0.2 eV above its lowest form. Its own record lists a doubt.", "r²SCAN+rVV10": -2.22, "HSE06-D3(BJ)": -2.2, "rev-vdW-DF2": -1.97, "RPBE": -1.15, "ωB97M-V": -2.19}, {"member": "amorphous Al₂O₃ with 7.2 F per nm²", "note": "F* + AlCl₃ → Cl* + AlFCl₂. The gas is bound as an adduct, by its Al to the surface's F. It's on the prepared surface, which can rebuild to a lower form. Its own record lists a doubt.", "r²SCAN+rVV10": -2.01, "HSE06-D3(BJ)": -2.06, "rev-vdW-DF2": -1.7, "RPBE": -0.92, "ωB97M-V": -1.97}, {"member": "amorphous HfO₂ with 6.7 F per nm²", "note": "F* + AlCl₃ → Cl* + AlFCl₂. The gas is bound as an adduct, by its Al to the surface's F. The whole face can rebuild to a lower form. Its starting surface lies 0.2 eV above its lowest form. Its own record lists a doubt.", "r²SCAN+rVV10": -2.34, "HSE06-D3(BJ)": -2.4, "rev-vdW-DF2": -1.95, "RPBE": -0.89, "ωB97M-V": -2.29}, {"member": "amorphous SiO₂ with 4.1 F per nm²", "note": "F* + AlCl₃ → Cl* + AlFCl₂. The gas is bound as an adduct, by its Al to the surface's F. It's on the prepared surface, which can rebuild to a lower form. Its own record lists a doubt.", "r²SCAN+rVV10": -0.89, "CCSD(T) on a cluster": -0.85, "HSE06-D3(BJ)": -0.94, "rev-vdW-DF2": -0.71, "RPBE": 0.03, "ωB97M-V": -0.9}, {"member": "fluorinated bixbyite In₂O₃(111), with 3.4 F per nm²", "note": "F* + AlCl₃ → Cl* + AlFCl₂. The gas is bound as an adduct, by its Al to the surface's F. Its own record lists a doubt.", "r²SCAN+rVV10": -2.84, "HSE06-D3(BJ)": -2.96, "rev-vdW-DF2": -2.38, "RPBE": -1.39, "ωB97M-V": -2.81}, {"member": "fluorinated monoclinic HfO₂(-111), with 18.3 F per nm²", "note": "F* + AlCl₃ → Cl* + AlFCl₂. The gas is bound as an adduct, by its Al to the surface's F. It's on the prepared surface, which can rebuild to a lower form. Its own record lists a doubt.", "r²SCAN+rVV10": -1.42, "HSE06-D3(BJ)": -1.51, "rev-vdW-DF2": -1.09, "RPBE": -0.03, "ωB97M-V": -1.46}, {"member": "fluorinated monoclinic ZrO₂(-111), with 18.0 F per nm²", "note": "F* + AlCl₃ → Cl* + AlFCl₂. The gas is bound as an adduct, by its Al to the surface's F. It's on the prepared surface, which can rebuild to a lower form. Its own record lists a doubt.", "r²SCAN+rVV10": -1.5, "HSE06-D3(BJ)": -1.56, "rev-vdW-DF2": -1.13, "RPBE": 0.21, "ωB97M-V": -1.56}, {"member": "fluorinated wurtzite ZnO(10-10), with 11.9 F per nm²", "note": "F* + AlCl₃ → Cl* + AlFCl₂. The gas is bound as an adduct, by its Al to the surface's O. A ligand has all but passed to the surface. It's on the prepared surface, which can rebuild to a lower form. Its own record lists a doubt.", "r²SCAN+rVV10": -2.24, "HSE06-D3(BJ)": -2.08, "rev-vdW-DF2": -1.61, "RPBE": -0.04, "ωB97M-V": -2.16}, {"member": "fluorinated α-Al₂O₃(0001), with 10.2 F per nm²", "note": "F* + AlCl₃ → Cl* + AlFCl₂. The gas is bound as an adduct, by its Al to the surface's F. It's on the prepared surface, which can rebuild to a lower form. Its own record lists a doubt.", "r²SCAN+rVV10": -1.6, "HSE06-D3(BJ)": -1.63, "rev-vdW-DF2": -1.35, "RPBE": -0.58, "ωB97M-V": -1.56}, {"member": "fluorinated α-Al₂O₃(0001), with 15.3 F per nm²", "note": "F* + AlCl₃ → Cl* + AlFCl₂. Its own record lists a doubt.", "r²SCAN+rVV10": -0.41, "HSE06-D3(BJ)": -0.52, "rev-vdW-DF2": -0.31, "RPBE": 0.36, "ωB97M-V": -0.44}, {"member": "fluorinated β-Ga₂O₃(010), with 11.6 F per nm²", "note": "F* + AlCl₃ → Cl* + AlFCl₂. The gas is bound as an adduct, by its Al to the surface's F. It's on the prepared surface, which can rebuild to a lower form. Its own record lists a doubt.", "r²SCAN+rVV10": -2.55, "HSE06-D3(BJ)": -2.47, "rev-vdW-DF2": -2.15, "RPBE": -1.06, "ωB97M-V": -2.47}, {"member": "α-AlF₃(01-12) at its fivefold site", "note": "F* + AlCl₃ → Cl* + AlFCl₂. The gas is bound as an adduct, by its Al to the surface's F. Once the gas had left, the ligand moved to another atom. Its own record lists a doubt.", "r²SCAN+rVV10": -2.88, "HSE06-D3(BJ)": -2.7, "rev-vdW-DF2": -2.38, "RPBE": -1.06, "ωB97M-V": -2.79}, {"member": "α-AlF₃(01-12) at its sixfold site", "note": "F* + AlCl₃ → Cl* + AlFCl₂. The gas is bound as an adduct, by its Al to the surface's F. Its own record lists a doubt.", "r²SCAN+rVV10": -2.88, "HSE06-D3(BJ)": -2.7, "rev-vdW-DF2": -2.37, "RPBE": -1.05, "ωB97M-V": -2.79}, {"member": "α-AlF₃(01-12) with one added AlF₃ unit", "note": "F* + AlCl₃ → Cl* + AlFCl₂. The gas is bound as an adduct, by its Al to the surface's F. Its own record lists a doubt.", "r²SCAN+rVV10": -2.79, "HSE06-D3(BJ)": -2.66, "rev-vdW-DF2": -2.29, "RPBE": -0.99, "ωB97M-V": -2.71}, {"member": "α-cristobalite SiO₂(101) with 4.9 F per nm²", "note": "F* + AlCl₃ → Cl* + AlFCl₂. The gas is bound as an adduct, by its Al to the surface's F.", "r²SCAN+rVV10": -0.71, "CCSD(T) on a cluster": -0.67, "HSE06-D3(BJ)": -0.74, "rev-vdW-DF2": -0.55, "RPBE": 0.01, "ωB97M-V": -0.71}, {"member": "β-Si₃N₄(0001) with 6.0 F and 6.0 NH per nm²", "note": "F* + AlCl₃ → Cl* + AlFCl₂. The gas is bound as an adduct, by its Al to the surface's F. Its own record lists a doubt.", "r²SCAN+rVV10": -1.05, "CCSD(T) on a cluster": -1.04, "HSE06-D3(BJ)": -1.13, "rev-vdW-DF2": -0.86, "RPBE": -0.07, "ωB97M-V": -1.06}, {"member": "β-ZrF₄(100)", "note": "F* + AlCl₃ → Cl* + AlFCl₂. The gas is bound as an adduct, by its Al to the surface's F.", "r²SCAN+rVV10": -1.83, "HSE06-D3(BJ)": -1.65, "rev-vdW-DF2": -1.32, "RPBE": 0.05, "ωB97M-V": -1.75}, {"member": "β-ZrF₄(100) with one added ZrF₄ unit", "note": "F* + AlCl₃ → Cl* + AlFCl₂. The gas is bound as an adduct, by its Al to the surface's F. Its starting surface lies 0.1 eV above its lowest form.", "r²SCAN+rVV10": -1.99, "HSE06-D3(BJ)": -1.85, "rev-vdW-DF2": -1.52, "RPBE": -0.18, "ωB97M-V": -1.97}], "agreement": {"margin": 0.03, "all methods but RPBE and CCSD(T) on a cluster": {"on_each_member's_sign": {"agree": 25, "disagree": 0}, "on_each_pair's_order": {"agree": 270, "disagree": 12, "too_close_to_tell": 18}}, "all methods": {"on_each_member's_sign": {"agree": 19, "disagree": 3, "too_close_to_tell": 3}, "on_each_pair's_order": {"agree": 224, "disagree": 49, "too_close_to_tell": 27}}, "HSE06-D3(BJ) against r²SCAN+rVV10": {"on_each_member's_sign": {"agree": 25, "disagree": 0}, "on_each_pair's_order": {"agree": 274, "disagree": 10, "too_close_to_tell": 16}, "mean_difference": 0.0264, "mean_absolute_difference_as_percent_of_the_mean_size": 5.3, "mean_absolute_difference_in_changes_between_members_as_percent_of_their_mean_size": 17.7}, "rev-vdW-DF2 against r²SCAN+rVV10": {"on_each_member's_sign": {"agree": 25, "disagree": 0}, "on_each_pair's_order": {"agree": 280, "disagree": 3, "too_close_to_tell": 17}, "mean_difference": 0.371, "mean_absolute_difference_as_percent_of_the_mean_size": 18.3, "mean_absolute_difference_in_changes_between_members_as_percent_of_their_mean_size": 19.2}, "ωB97M-V against r²SCAN+rVV10": {"on_each_member's_sign": {"agree": 25, "disagree": 0}, "on_each_pair's_order": {"agree": 285, "disagree": 0, "too_close_to_tell": 15}, "mean_difference": 0.0376, "mean_absolute_difference_as_percent_of_the_mean_size": 2.5, "mean_absolute_difference_in_changes_between_members_as_percent_of_their_mean_size": 6.4}, "RPBE against r²SCAN+rVV10": {"on_each_member's_sign": {"agree": 19, "disagree": 3, "too_close_to_tell": 3}, "on_each_pair's_order": {"agree": 230, "disagree": 47, "too_close_to_tell": 23}, "mean_difference": 1.43, "mean_absolute_difference_as_percent_of_the_mean_size": 70.8, "mean_absolute_difference_in_changes_between_members_as_percent_of_their_mean_size": 58.3}, "CCSD(T) on a cluster against r²SCAN+rVV10": {"on_each_member's_sign": {"agree": 3, "disagree": 0}, "on_each_pair's_order": {"agree": 3, "disagree": 0}, "mean_difference": 0.03, "mean_absolute_difference_as_percent_of_the_mean_size": 3.4, "mean_absolute_difference_in_changes_between_members_as_percent_of_their_mean_size": 8.8}}}, {"quantity": "the reaction energy, in eV", "methods_and_checks": [{"for": ["GaF₃(01-12) at its fivefold site", "HfF₄(100)", "InF₃(01-12)", "LaF₃(0001)", "LiF(100)", "MgF₂(110)", "ZnF₂(110)", "amorphous AlOF", "amorphous Al₂O₃ with 7.2 F per nm²", "amorphous HfO₂ with 6.7 F per nm²", "fluorinated bixbyite In₂O₃(111), with 3.4 F per nm²", "fluorinated monoclinic HfO₂(-111), with 18.3 F per nm²", "fluorinated monoclinic ZrO₂(-111), with 18.0 F per nm²", "fluorinated wurtzite ZnO(10-10), with 11.9 F per nm²", "fluorinated α-Al₂O₃(0001), with 10.2 F per nm²", "fluorinated α-Al₂O₃(0001), with 15.3 F per nm²", "fluorinated β-Ga₂O₃(010), with 11.6 F per nm²", "α-AlF₃(01-12) at its fivefold site", "α-AlF₃(01-12) at its sixfold site", "α-AlF₃(01-12) with one added AlF₃ unit", "β-ZrF₄(100)", "β-ZrF₄(100) with one added ZrF₄ unit"], "about": "A model of a step in thermal atomic layer etching. Materials and reagents are varied systematically, so this pair needn't be a known or workable etch. A star marks what is bound to the surface. Each gas is the one written molecule, though some would condense or form dimers, as those of Al and Ga do strongly. Plane-wave PAW DFT on slabs in the DFT code, with no zero-point terms. A learned potential proposed the structures, r²SCAN+rVV10 converged them, and any other method is a single point on those. This sort missed our check against the temperatures at which chlorosilanes begin to exchange Cl for F on fluoride powders, which tests only an order. Over 14 cases, the path's highest point over the free reagent in r²SCAN+rVV10 put 16 of 22 like pairs (73%) in the measured order, where the mark was 75% and chance gives 50%. No other reagent or sort of surface was tested. Si(CH₃)₄, which doesn't react, lay above SiCl₄ on 5 of the 5 fluorides that have both values, where the mark was 5 of 6. No single step's measured barrier was found. RPBE has no dispersion term, so can put a state that dispersion binds, as it does a large adsorbed molecule, far too high. The methods' agreement is therefore also counted without it. On bare oxides alone, it found a lower one in 4 of 7. "}, {"for": ["amorphous SiO₂ with 4.1 F per nm²", "α-cristobalite SiO₂(101) with 4.9 F per nm²", "β-Si₃N₄(0001) with 6.0 F and 6.0 NH per nm²"], "about": "A model of a step in thermal atomic layer etching. Materials and reagents are varied systematically, so this pair needn't be a known or workable etch. A star marks what is bound to the surface. Each gas is the one written molecule, though some would condense or form dimers, as those of Al and Ga do strongly. Plane-wave PAW DFT on slabs in the DFT code, with no zero-point terms. A learned potential proposed the structures, r²SCAN+rVV10 converged them, and any other method is a single point on those. This sort missed our check against the temperatures at which chlorosilanes begin to exchange Cl for F on fluoride powders, which tests only an order. Over 14 cases, the path's highest point over the free reagent in r²SCAN+rVV10 put 16 of 22 like pairs (73%) in the measured order, where the mark was 75% and chance gives 50%. No other reagent or sort of surface was tested. Si(CH₃)₄, which doesn't react, lay above SiCl₄ on 5 of the 5 fluorides that have both values, where the mark was 5 of 6. No single step's measured barrier was found. RPBE has no dispersion term, so can put a state that dispersion binds, as it does a large adsorbed molecule, far too high. The methods' agreement is therefore also counted without it. A value “on a cluster” is a hybrid's on the slab, corrected to the named method on a cluster that is cut from it, and so isn't independent of that hybrid's. On bare oxides alone, it found a lower one in 4 of 7. "}], "members": [{"member": "GaF₃(01-12) at its fivefold site", "note": "F* + AlCl₃ → Cl* + AlFCl₂. Once the gas had left, the ligand moved to another atom. A first search with the ligand held on the reacting atom put it 0.2 eV higher in r²SCAN+rVV10.", "r²SCAN+rVV10": -0.44, "HSE06-D3(BJ)": -0.47, "rev-vdW-DF2": -0.48, "RPBE": -0.34, "ωB97M-V": -0.49}, {"member": "HfF₄(100)", "note": "F* + AlCl₃ → Cl* + AlFCl₂.", "r²SCAN+rVV10": 0.0, "HSE06-D3(BJ)": -0.01, "rev-vdW-DF2": 0.01, "RPBE": 0.14, "ωB97M-V": 0.0}, {"member": "InF₃(01-12)", "note": "F* + AlCl₃ → Cl* + AlFCl₂. Its own record lists a doubt.", "r²SCAN+rVV10": -0.55, "HSE06-D3(BJ)": -0.6, "rev-vdW-DF2": -0.59, "RPBE": -0.43, "ωB97M-V": -0.56}, {"member": "LaF₃(0001)", "note": "F* + AlCl₃ → Cl* + AlFCl₂. Its own record lists a doubt.", "r²SCAN+rVV10": -0.39, "HSE06-D3(BJ)": -0.45, "rev-vdW-DF2": -0.35, "RPBE": -0.15, "ωB97M-V": -0.45}, {"member": "LiF(100)", "note": "F* + AlCl₃ → Cl* + AlFCl₂.", "r²SCAN+rVV10": 0.06, "HSE06-D3(BJ)": -0.06, "rev-vdW-DF2": 0.12, "RPBE": 0.24, "ωB97M-V": 0.03}, {"member": "MgF₂(110)", "note": "F* + AlCl₃ → Cl* + AlFCl₂. Once the gas had left, the ligand moved to another atom. A first search with the ligand held on the reacting atom put it 0.5 eV higher in r²SCAN+rVV10. Its own record lists a doubt.", "r²SCAN+rVV10": 0.12, "HSE06-D3(BJ)": 0.07, "rev-vdW-DF2": 0.17, "RPBE": 0.31, "ωB97M-V": 0.09}, {"member": "ZnF₂(110)", "note": "F* + AlCl₃ → Cl* + AlFCl₂.", "r²SCAN+rVV10": -0.49, "HSE06-D3(BJ)": -0.45, "rev-vdW-DF2": -0.53, "RPBE": -0.29, "ωB97M-V": -0.52}, {"member": "amorphous AlOF", "note": "F* + AlCl₃ → Cl* + AlFCl₂. The surfaces before and after are each in the lowest form that was found with the ligand on that atom, and not the path's own. In that form, 1 of the surface's own O has changed site. That state's energy includes this, on which the methods can differ much. Any moves count from a rebuilt surface, 0.21 eV below the prepared one in r²SCAN+rVV10, in which the Al atom has 4 F and 2 O as neighbours. An O and an F have also traded sites about 5 Å from that atom, which gives 0.05 eV of that gain. Its own record lists a doubt.", "r²SCAN+rVV10": 0.05, "rev-vdW-DF2": 0.08, "RPBE": 0.18, "HSE06-D3(BJ)": 0.02, "ωB97M-V": 0.05}, {"member": "amorphous Al₂O₃ with 7.2 F per nm²", "note": "F* + AlCl₃ → Cl* + AlFCl₂. It's on the prepared surface, which can rebuild to a lower form. Its own record lists a doubt.", "r²SCAN+rVV10": 0.0, "HSE06-D3(BJ)": -0.03, "rev-vdW-DF2": 0.0, "RPBE": 0.07, "ωB97M-V": -0.02}, {"member": "amorphous HfO₂ with 6.7 F per nm²", "note": "F* + AlCl₃ → Cl* + AlFCl₂. The whole face can rebuild to a lower form. The surfaces before and after are each in the lowest form that was found with the ligand on that atom, and not the path's own. Any moves count from a rebuilt surface, 0.21 eV below the prepared one in r²SCAN+rVV10, in which the Hf atom has 5 F and 1 O as neighbours. An O and an F beside that atom have traded sites. Its own record lists a doubt.", "r²SCAN+rVV10": -0.03, "rev-vdW-DF2": -0.07, "RPBE": 0.05, "HSE06-D3(BJ)": -0.12, "ωB97M-V": -0.04}, {"member": "amorphous SiO₂ with 4.1 F per nm²", "note": "F* + AlCl₃ → Cl* + AlFCl₂. It's on the prepared surface, which can rebuild to a lower form. Its own record lists a doubt.", "r²SCAN+rVV10": 0.34, "CCSD(T) on a cluster": 0.34, "HSE06-D3(BJ)": 0.31, "rev-vdW-DF2": 0.28, "RPBE": 0.3, "ωB97M-V": 0.32}, {"member": "fluorinated bixbyite In₂O₃(111), with 3.4 F per nm²", "note": "F* + AlCl₃ → Cl* + AlFCl₂. Its own record lists a doubt. ", "r²SCAN+rVV10": -0.62, "HSE06-D3(BJ)": -0.73, "rev-vdW-DF2": -0.61, "RPBE": -0.4, "ωB97M-V": -0.65}, {"member": "fluorinated monoclinic HfO₂(-111), with 18.3 F per nm²", "note": "F* + AlCl₃ → Cl* + AlFCl₂. It's on the prepared surface, which can rebuild to a lower form. Its own record lists a doubt. ", "r²SCAN+rVV10": 0.22, "HSE06-D3(BJ)": 0.12, "rev-vdW-DF2": 0.18, "RPBE": 0.31, "ωB97M-V": 0.2}, {"member": "fluorinated monoclinic ZrO₂(-111), with 18.0 F per nm²", "note": "F* + AlCl₃ → Cl* + AlFCl₂. It's on the prepared surface, which can rebuild to a lower form. Its own record lists a doubt.", "r²SCAN+rVV10": 0.17, "HSE06-D3(BJ)": 0.12, "rev-vdW-DF2": 0.15, "RPBE": 0.33, "ωB97M-V": 0.17}, {"member": "fluorinated wurtzite ZnO(10-10), with 11.9 F per nm²", "note": "F* + AlCl₃ → Cl* + AlFCl₂. It's on the prepared surface, which can rebuild to a lower form. Its own record lists a doubt.", "r²SCAN+rVV10": -0.77, "HSE06-D3(BJ)": -0.8, "rev-vdW-DF2": -0.77, "RPBE": -0.63, "ωB97M-V": -0.76}, {"member": "fluorinated α-Al₂O₃(0001), with 10.2 F per nm²", "note": "F* + AlCl₃ → Cl* + AlFCl₂. It's on the prepared surface, which can rebuild to a lower form. Its own record lists a doubt.", "r²SCAN+rVV10": -0.03, "HSE06-D3(BJ)": -0.07, "rev-vdW-DF2": -0.04, "RPBE": 0.05, "ωB97M-V": -0.05}, {"member": "fluorinated α-Al₂O₃(0001), with 15.3 F per nm²", "note": "F* + AlCl₃ → Cl* + AlFCl₂. The surface after is in the lowest form that was found with the ligand on that atom, and not the path's own. Its own record lists a doubt.", "r²SCAN+rVV10": 0.92, "rev-vdW-DF2": 0.86, "RPBE": 1.08, "HSE06-D3(BJ)": 0.79, "ωB97M-V": 0.84}, {"member": "fluorinated β-Ga₂O₃(010), with 11.6 F per nm²", "note": "F* + AlCl₃ → Cl* + AlFCl₂. It's on the prepared surface, which can rebuild to a lower form. Its own record lists a doubt.", "r²SCAN+rVV10": -0.62, "HSE06-D3(BJ)": -0.69, "rev-vdW-DF2": -0.63, "RPBE": -0.43, "ωB97M-V": -0.61}, {"member": "α-AlF₃(01-12) at its fivefold site", "note": "F* + AlCl₃ → Cl* + AlFCl₂. Once the gas had left, the ligand moved to another atom. A first search with the ligand held on the reacting atom put it 0.6 eV higher in r²SCAN+rVV10. Its own record lists a doubt.", "r²SCAN+rVV10": 0.12, "HSE06-D3(BJ)": 0.09, "rev-vdW-DF2": 0.1, "RPBE": 0.2, "ωB97M-V": 0.08}, {"member": "α-AlF₃(01-12) at its sixfold site", "note": "F* + AlCl₃ → Cl* + AlFCl₂. Its own record lists a doubt.", "r²SCAN+rVV10": 0.12, "HSE06-D3(BJ)": 0.09, "rev-vdW-DF2": 0.1, "RPBE": 0.2, "ωB97M-V": 0.08}, {"member": "α-AlF₃(01-12) with one added AlF₃ unit", "note": "F* + AlCl₃ → Cl* + AlFCl₂. Its own record lists a doubt.", "r²SCAN+rVV10": 0.08, "HSE06-D3(BJ)": 0.07, "rev-vdW-DF2": 0.07, "RPBE": 0.09, "ωB97M-V": 0.06}, {"member": "α-cristobalite SiO₂(101) with 4.9 F per nm²", "note": "F* + AlCl₃ → Cl* + AlFCl₂.", "r²SCAN+rVV10": 0.3, "CCSD(T) on a cluster": 0.3, "HSE06-D3(BJ)": 0.26, "rev-vdW-DF2": 0.24, "RPBE": 0.31, "ωB97M-V": 0.28}, {"member": "β-Si₃N₄(0001) with 6.0 F and 6.0 NH per nm²", "note": "F* + AlCl₃ → Cl* + AlFCl₂. Its own record lists a doubt.", "r²SCAN+rVV10": 0.42, "CCSD(T) on a cluster": 0.38, "HSE06-D3(BJ)": 0.32, "rev-vdW-DF2": 0.34, "RPBE": 0.48, "ωB97M-V": 0.38}, {"member": "β-ZrF₄(100)", "note": "F* + AlCl₃ → Cl* + AlFCl₂.", "r²SCAN+rVV10": 0.02, "HSE06-D3(BJ)": 0.02, "rev-vdW-DF2": 0.03, "RPBE": 0.17, "ωB97M-V": 0.04}, {"member": "β-ZrF₄(100) with one added ZrF₄ unit", "note": "F* + AlCl₃ → Cl* + AlFCl₂. The surfaces before and after are each in the lowest form that was found with the ligand on that atom, and not the path's own. Any moves count from a rebuilt surface, 0.06 eV below the prepared one in r²SCAN+rVV10, in which the Zr atom has 6 F as neighbours. r²SCAN+rVV10 chose those forms, and in rev-vdW-DF2, RPBE and HSE06-D3(BJ) the path's own starting surface is lower, and in rev-vdW-DF2, RPBE and HSE06-D3(BJ) the path's own product is lower.", "r²SCAN+rVV10": 0.02, "rev-vdW-DF2": 0.03, "RPBE": 0.11, "HSE06-D3(BJ)": 0.03, "ωB97M-V": 0.05}], "agreement": {"margin": 0.03, "all methods but RPBE and CCSD(T) on a cluster": {"on_each_member's_sign": {"agree": 17, "disagree": 1, "too_close_to_tell": 7}, "on_each_pair's_order": {"agree": 250, "disagree": 5, "too_close_to_tell": 45}}, "all methods": {"on_each_member's_sign": {"agree": 17, "disagree": 3, "too_close_to_tell": 5}, "on_each_pair's_order": {"agree": 238, "disagree": 11, "too_close_to_tell": 51}}, "HSE06-D3(BJ) against r²SCAN+rVV10": {"on_each_member's_sign": {"agree": 17, "disagree": 1, "too_close_to_tell": 7}, "on_each_pair's_order": {"agree": 262, "disagree": 3, "too_close_to_tell": 35}, "mean_difference": -0.0476, "mean_absolute_difference_as_percent_of_the_mean_size": 18.7, "mean_absolute_difference_in_changes_between_members_as_percent_of_their_mean_size": 11.1}, "rev-vdW-DF2 against r²SCAN+rVV10": {"on_each_member's_sign": {"agree": 19, "disagree": 0, "too_close_to_tell": 6}, "on_each_pair's_order": {"agree": 269, "disagree": 0, "too_close_to_tell": 31}, "mean_difference": -0.0132, "mean_absolute_difference_as_percent_of_the_mean_size": 11.2, "mean_absolute_difference_in_changes_between_members_as_percent_of_their_mean_size": 9.8}, "ωB97M-V against r²SCAN+rVV10": {"on_each_member's_sign": {"agree": 18, "disagree": 0, "too_close_to_tell": 7}, "on_each_pair's_order": {"agree": 266, "disagree": 0, "too_close_to_tell": 34}, "mean_difference": -0.02, "mean_absolute_difference_as_percent_of_the_mean_size": 9.3, "mean_absolute_difference_in_changes_between_members_as_percent_of_their_mean_size": 6.7}, "RPBE against r²SCAN+rVV10": {"on_each_member's_sign": {"agree": 19, "disagree": 0, "too_close_to_tell": 6}, "on_each_pair's_order": {"agree": 257, "disagree": 5, "too_close_to_tell": 38}, "mean_difference": 0.117, "mean_absolute_difference_as_percent_of_the_mean_size": 43.6, "mean_absolute_difference_in_changes_between_members_as_percent_of_their_mean_size": 18.6}, "CCSD(T) on a cluster against r²SCAN+rVV10": {"on_each_member's_sign": {"agree": 3, "disagree": 0}, "on_each_pair's_order": {"agree": 3, "disagree": 0}, "mean_difference": -0.0133, "mean_absolute_difference_as_percent_of_the_mean_size": 3.8, "mean_absolute_difference_in_changes_between_members_as_percent_of_their_mean_size": 33.3}}}]}